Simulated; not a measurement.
{"formula": "LaBi3Se6", "space_group": "P2_1/m", "property": "point defect", "of": {"defect": "interstitial H"}, "method": {"name": "HSE06 supercell at one k-point, with the atoms held where r²SCAN+rVV10 left them after a search in PBEsol, and corrected for its size", "program": "VASP 6.6.1, with our DFT code for the band gap and the permittivities, and pydefect 0.10.1 for the correction", "known_error": "Hydrogen's levels were 0.09 eV from measured ones on average in eight semiconductors."}, "notes": ["Charges from +1 to −1 were calculated, in a supercell of 60 atoms whose images lie 12.1 Å apart. There, at one mean-value k-point, away from Γ, VASP relaxed eleven defect structures with PBEsol, and then, with r²SCAN+rVV10, the best at each charge that the defect held. A relaxation stops, often at its first step in the second functional, once it is predicted to gain under 4 meV more in the first or 8 meV in the second, and that gain is counted. One that runs out of steps may have up to 50 meV left. The size correction (after Kumagai and Oba) uses a static permittivity of 24 to 43 by axis.", "Only its likeliest places were calculated, so a lower one may have been missed. Only the nearest neighbours are listed, so longer bonds may be left out.", "The remaining notes are on the crystal's structure and ground state.", "Without spin–orbit coupling, the gap in r²SCAN+rVV10 of a compound of Pb, Bi or Po can be far wider than the real one, as it is in PbTe and Bi₂Te₃.", "With spin–orbit coupling a gap in r²SCAN+rVV10 is usually too narrow, so it needn't be nearer the real one than the gap without."], "caution": "The crystal's structure or ground state is in some doubt; see the notes after the results.", "values": {"host_band_gap_eV": 1.57, "stable_charges": [1, -1], "transition_levels": [{"charges": "+1/-1", "above_valence_band_eV": 1.15, "below_conduction_band_eV": 0.42}]}, "structure": {"cell": {"a": 12.213, "b": 4.164, "c": 12.117, "beta": 108.36}, "sites": [["La", "2e", 0.1918, 0.25, 0.0419], ["Bi", "2e", 0.3385, 0.25, 0.4434], ["Bi", "2e", 0.5978, 0.25, 0.1505], ["Bi", "2e", 0.9711, 0.25, 0.6905], ["Se", "2e", 0.1193, 0.25, 0.4758], ["Se", "2e", 0.2439, 0.25, 0.8015], ["Se", "2e", 0.5723, 0.25, 0.3958], ["Se", "2e", 0.6065, 0.25, 0.9229], ["Se", "2e", 0.7701, 0.25, 0.7508], ["Se", "2e", 0.9669, 0.25, 0.1111]], "relaxed_in": "r²SCAN+rVV10", "starting_structure": "a calculated one from the Alexandria database"}, "ground_state": {"method": "r²SCAN+rVV10", "program": "our DFT code", "energy_above_hull_meV_per_atom": 3, "magnetic_order": "none"}, "notes_on_the_results": {"notes": ["VASP then ran HSE06 on two of the defect's structures and on the perfect cell, with the atoms held. Those are the states that were stable in r²SCAN or might become so, and the hybrid hasn't tested any other charge. The valence-band top is the perfect cell's highest level, moved by r²SCAN's step from its k-point to the true top, and the gap of 1.6 eV is HSE06's by our DFT code. These values leave out spin–orbit coupling, which narrows the ground state's gap by 0.72 eV.", "As the Fermi level rises through the gap, the defect's charge goes from +1 to −1. (+1/−1) lies 1.15 eV above the valence-band top and 0.42 eV below the conduction-band bottom. It takes more than one electron at once (negative U), and there the charge 0 lies 0.42 eV higher by a hydrogen-like estimate.", "Counting from the valence-band top, the study from r²SCAN+rVV10's energies, in the same gap, has (+1/−1) at 1.02 eV.", "At a charge of +1, it has 1 Se at 1.49 Å. At a charge of −1, it has 1 Bi at 2.02 Å and 1 La at 2.33 Å, and one Bi atom has moved 0.7 Å towards it.", "The remaining notes are on the crystal's structure and ground state.", "The ground state's band edges weren't searched for again with spin–orbit coupling, so its gap with that may be too wide."]}, "run_times": {"this_property": ["Our DFT code, r²SCAN single point (20 atoms, 18 k-points): 16 s on 4 vCPUs (AMD EPYC).", "Our DFT code, r²SCAN single point (20 atoms, 81 k-points): 19 s on 16 vCPUs (Intel Xeon).", "Our DFT code, r²SCAN single point with band energies, 2 runs (20 atoms, 18 k-points): 16 s (bands at 34 k-points) and 33 s (bands at 67 k-points) on 16 vCPUs (AMD EPYC).", "Our DFT code, r²SCAN single point with band energies, 2 runs (20 atoms): 26 s (18 k-points, bands at 11 k-points) and 33 s (36 k-points, bands at 4 k-points) on 4 vCPUs (AMD EPYC).", "Our DFT code, HSE06 single point with band energies (20 atoms, 36 k-points, bands at 4 k-points): 94 min on 32 vCPUs (AMD EPYC).", "Our DFT code, r²SCAN DFPT Γ-point phonons, permittivity and Born charges with their ground state (20 atoms, 48 k-points, further k-points of its own for the field's response): 6.4 min on 16 vCPUs (AMD EPYC).", "pydefect, finite-size charge corrections, 13 runs: 2 to 3 s each on 4 vCPUs (AMD EPYC), summing to 30 s.", "Its runs, timed or not, include those on the perfect crystal, and the semilocal search for the defect's structures."]}}